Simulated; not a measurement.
{"formula": "Ba2AuZnGe2", "space_group": "P-6m2", "property": "Mössbauer parameters", "of": {"nucleus": "197Au"}, "method": {"name": "r²SCAN", "program": "dft", "known_error": "Those of linear gold(I) were 11 to 38% too small, and those of square-planar gold(III) up to 1.9 mm/s off, most of all where the measured one is near zero."}, "notes": ["Spin–orbit coupling is left out, which can move the gradients at and beside Au. In our tests it moved some heavy elements' by next to nothing, and Bi's in Bi₂Se₃ by over half.", "The line was fitted to shifts from −1.47 to +2.45 mm/s, so one outside that range may be further off."], "structure": {"cell": {"a": 4.444, "c": 9.844}, "sites": [["Ba", "2g", 0, 0, 0.2444], ["Au", "1c", "1/3", "2/3", 0], ["Zn", "1f", "2/3", "1/3", 0.5], ["Ge", "1d", "1/3", "2/3", 0.5], ["Ge", "1e", "2/3", "1/3", 0]], "relaxed_in": "r²SCAN", "starting_structure": "a calculated one from the Open Quantum Materials Database"}, "values": {"sites": {"Au": {"isomer_shift_mm_per_s": null, "quadrupole_splitting_mm_per_s": 3.5, "Vzz_1e21_V_per_m2": 33.0, "asymmetry": 0, "Vzz_axis": "along c"}}}, "ground_state": {"method": "r²SCAN", "program": "dft", "energy_above_hull_meV_per_atom": 13, "magnetic_order": "none"}, "notes_on_the_results": {"notes": ["The parameters are for atoms at rest. Velocities are for the γ ray of 77.3 keV. The splitting has the sign of eQVzz, for the ground level's tabulated quadrupole moment Q of +547 mb (Stone, IAEA, INDC(NDS)-0833, 2021).", "At Au the isomer shift comes out as +4.68 mm/s.", "At Au, a coarser mesh of k-points changes the quadrupole splitting by 0.19 mm/s.", "By Löwdin's projections in the DFT code, Au's d orbitals hold 9.60 electrons, and dxy + dx²−y² − (dxz + dyz)/2 − dz² is −0.08, with z along the axis of Vzz. These counts move charge from anions to cations, so they compare only between sites with like neighbours, and to about 0.03 electron. A positive imbalance makes Vzz more positive, but uneven p orbitals, which aren't counted, often outweigh it.", "The isomer shift is against a source in Pt, from the density at the nucleus by a straight line that is fitted to the measured shifts of 12 sites. It misses those by nearly a fifth of their range, so the shift isn't given as a value."]}, "run_times": {"this_property": ["r²SCAN single point with electric field gradients (6 atoms, 3,249 k-points): 45 s on 4 vCPUs (Intel Xeon).", "r²SCAN single point with electric field gradients on a coarser k-mesh as a check (6 atoms, 1,372 k-points): 17 s on 4 vCPUs (Intel Xeon).", "r²SCAN single point (6 atoms, 605 k-points): 16 s on 4 vCPUs (AMD EPYC).", "Together these used 5.2 vCPU-minutes."]}}